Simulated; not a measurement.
{"what": "The passage of one Mo atom through graphene with a six-atom hole (one ring).", "series": ["Metals through graphene with a six-atom hole (one ring) (the metal changes)", "Mo through openings in graphene (the opening changes)", "Mo through sheets with a six-atom hole (one ring) (the sheet changes)"], "method": "Plane-wave PAW DFT in our DFT code, with a smooth cutoff about 450 eV, Gaussian smearing of 0.05 eV, a dipole correction and a search for lower electronic states at each minimum and top. Structures, and every value that names no other method, are from r²SCAN+rVV10 on a shifted 2×2 k-mesh, at its own lattice constant. The values of HSE06+rVV10, rev-vdW-DF2, RPBE are single points at those structures, and not their own minima or saddles. HSE06's rVV10 has our DFT code's own fitted damping. RPBE has no dispersion. Each value under energies includes the change that r²SCAN+rVV10 gave on a shifted 4×4 k-mesh. The periodic cell is neutral, with one guest, and the sheet free-standing, with no substrate, metal film or field. Energies are static, with no zero-point or thermal terms, and with collinear spin and no spin–orbit coupling.", "search": "The learned potential PET-MAD-S 1.6 proposed the structures: it dropped the atom on up to ten spots of each face (or of one, where they're alike) and put it at 16 random places in the sheet, all within 3.4 Å of the defect's middle. The minima and tops given here were then relaxed in r²SCAN+rVV10, with every atom free and the cell fixed, the tops by a climbing elastic band. The atom was also dropped into the widest channel in r²SCAN+rVV10 itself. The path is the lowest over all those hops, which may be joined through copies by symmetry. Hops that looked far lower than the highest weren't climbed. No path was tried on which the atom stays behind in place of one of the sheet's, so a lower route may exist.", "lab_check": "The barriers are unchecked, as we found no measured one for a metal's passage through a known opening. Against related measurements, mostly on supported sheets or bulk crystals, r²SCAN+rVV10 missed two of our marks. Taking a top under the free atom's energy plus 0.3 eV as passable, it gave 4 of 5 reported outcomes (3 of them inferred with DFT's help), but not the only one that was blocked, Au at bilayer silica. For K on graphene it gave a binding 46% (0.46 eV) stronger, and a height just over 7% lower, than those on graphite, against marks of 25% and 7%. It met our marks on 6 bond lengths in graphene's holes (1.2% off on average; 4 are EXAFS fits of N-doped carbon powders) and on adatoms' sites and magnetism (5 of 6 right, but not Co's site).", "known_errors": "The search can miss a lower path or minimum. A second one, with other random starts and twice the effort, moved 5 of 58 random cases' barriers by over 0.1 eV: one down by 0.4 eV (53%), and four up by 8 to 14%. Another learned potential led DFT to a barrier over 0.1 eV lower in 2 of 27 (by 4 to 5%), and to such a deeper minimum in 1 of 28 (by 7% of its binding). Cells about twice as large moved 10 barriers by 0.05 eV on average (1.5% of their mean, but 45% of the smallest), and their binding energies by up to 7%, though the cases that depend most on the k-mesh weren't among them. In 4 cases VASP, on the same structures, differed by up to 0.02 eV in the barrier (at most 8%) and up to 0.13 eV in the binding energy (29% of that one).", "definitions": "A minimum counts if the guest has pulled none of the sheet's atoms from its place and lies within 4.2 Å of the defect's axis, or else only where no other was found. A landing is the lowest such one that an atom dropped from that side relaxed into, which can lie within the sheet, or at which the proposed paths stopped at over 0.5 Å from the middle on that side, if the way from there has the same top. A barrier is the path's top over that landing, so it leaves out the energy to get away again afterwards. The binding energy is the free atom's and the empty sheet's, less that of the deepest minimum that counts, which needn't lie on the path. A height is over the sheet's middle plane, as that lies about the atom. The solid metal is bcc Mo.", "empty_sheet": {"cell": "C66", "unstrained_lattice_constant_A": 2.455, "faces_are_alike": true, "widest_straight_channel_radius_to_the_nuclei_A": 2.92, "buckling_A": 0.0, "cell_moment_muB": {"r²SCAN+rVV10": 0.0, "HSE06+rVV10": 0.0, "rev-vdW-DF2": 0.0, "RPBE": 0.0}, "work_function_of_the_upper_face_eV": 4.36, "about": "This is the lowest form that was found from starts near the plain cut. One whose atoms have hopped to other sites could be lower.", "largest_move_as_the_opening_relaxed_A": 0.09}, "free_atom_moment_muB": {"r²SCAN+rVV10": 6.0, "HSE06+rVV10": 6.0, "rev-vdW-DF2": 6.0, "RPBE": 6.0}, "outcome": "From above the atom relaxes as far as it does from below, so no barrier was found on the way in. What holds it back is the depth of its minimum. In r²SCAN+rVV10 the opening holds the atom 7.0 eV more tightly than the perfect sheet does, so getting away costs more than passing.", "energies": {"barrier_from_above_eV": {"r²SCAN+rVV10": 0.0}, "binding_energy_eV": {"r²SCAN+rVV10": 7.34, "HSE06+rVV10": 7.47, "rev-vdW-DF2": 8.7, "RPBE": 7.82}, "deepest_minimum_over_the_solid_metal_eV": {"r²SCAN+rVV10": -1.35}, "deepest_minimum_over_an_adatom_on_the_perfect_sheet_eV": {"r²SCAN+rVV10": -7.04, "HSE06+rVV10": -7.2, "rev-vdW-DF2": -8.34, "RPBE": -8.0}}, "agreement": {"binding_energy": "The 4 functionals span 1.36 eV (19% of r²SCAN+rVV10's value), and agree on the sign."}, "landing_from_above": {"height_A": -0.0, "nearest_neighbours_A": {"C": [2.19, 2.26]}, "guest_hirshfeld_moment_muB": 3.03, "guest_bader_charge_e": 1.26, "largest_move_of_a_sheet_atom_A": 0.22, "cell_moment_muB": {"r²SCAN+rVV10": 2.0, "HSE06+rVV10": 2.0, "rev-vdW-DF2": 2.0, "RPBE": 2.0}, "about_the_moments": "On the finer k-mesh r²SCAN+rVV10 gives the cell 2.65 μB, so these moments, and the splitting of any levels, come partly from the coarser one.", "work_function_of_the_upper_face_eV": 4.93}, "structures": {"about": "Cartesian positions in Å, from r²SCAN+rVV10, of the guest and of 24 of the sheet's atoms about its way.", "cell": [[14.728, 0.0, 0.0], [-7.364, 12.755, 0.0], [0.0, 0.0, 14.0]], "empty": ["C -1.22 3.55 0.00", "C 0.00 2.92 0.00", "C -1.23 4.97 0.00", "C 2.46 -2.83 0.00", "C 2.53 -1.46 0.00", "C 2.53 1.46 0.00", "C 3.68 0.71 0.00", "C 1.22 3.55 0.00", "C 2.46 2.83 0.00", "C 3.68 -0.71 0.00", "C -3.69 -3.55 0.00", "C -4.92 -1.42 0.00", "C -4.92 1.42 0.00", "C -3.68 0.71 0.00", "C -1.23 -4.97 0.00", "C -2.46 -2.83 0.00", "C -1.22 -3.55 0.00", "C -3.68 -0.71 0.00", "C -2.53 -1.46 0.00", "C -2.53 1.46 0.00", "C -3.69 3.55 0.00", "C -2.46 2.83 0.00", "C 0.00 -2.92 0.00", "C 1.22 -3.55 0.00"], "landing_from_above": ["Mo -0.65 0.07 0.00", "C -1.21 3.48 -0.02", "C -0.03 2.71 0.00", "C -1.23 4.92 -0.02", "C 2.44 -2.82 -0.02", "C 2.53 -1.45 0.00", "C 2.53 1.44 0.02", "C 3.69 0.71 0.02", "C 1.17 3.48 0.01", "C 2.44 2.81 0.02", "C 3.69 -0.71 0.01", "C -3.67 -3.51 0.01", "C -4.91 -1.42 0.01", "C -4.92 1.42 0.00", "C -3.69 0.72 0.00", "C -1.22 -4.91 0.00", "C -2.45 -2.76 0.01", "C -1.21 -3.47 0.00", "C -3.68 -0.71 0.01", "C -2.42 -1.33 0.00", "C -2.43 1.35 -0.01", "C -3.68 3.52 -0.02", "C -2.45 2.77 -0.02", "C -0.01 -2.73 -0.01", "C 1.18 -3.48 -0.02"]}, "run_times": ["relaxation with r²SCAN+rVV10 in our DFT code (2 atoms): 4 s on 8 vCPUs (AMD EPYC).", "starting structures, relaxed by the learned potential PET-MAD-S 1.6 (66 atoms): 50 s on 4 vCPUs (AMD EPYC).", "r²SCAN+rVV10 relaxations in our DFT code, with searches for lower electronic states, 22 runs (66 to 67 atoms): 134 to 588 s each on 16 vCPUs (AMD EPYC).", "a search for resting places and paths, by the learned potential PET-MAD-S 1.6 (67 atoms): 73 s on 8 vCPUs (Intel Xeon).", "single points in our DFT code, with searches for lower electronic states, by r²SCAN+rVV10, rev-vdW-DF2, RPBE, 3 runs (1 to 67 atoms): 29 to 763 s each on 16 vCPUs (AMD EPYC).", "HSE06+rVV10 single point in our DFT code, started from r²SCAN+rVV10's, with searches for lower electronic states, 3 runs (1 to 67 atoms): 16 to 28 s each on one H200.", "r²SCAN+rVV10 relaxation of the solid metal in our DFT code (1 atoms): 9 s on 8 vCPUs (AMD EPYC)."]}